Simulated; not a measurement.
{"formula": "Rb2NaCrOF5", "space_group": "Fmm2", "property": "effective masses", "method": {"name": "r²SCAN+U without spin–orbit coupling or phonons, as the bare bands' conductivity masses, averaged over each edge's carriers at 300 K", "program": "The DFT code and BoltzTraP2 26.3.1"}, "notes": ["A carrier's mass is the harmonic mean over directions.", "The distance to the next band is the least at one k-point, among the states within 0.1 eV of the edge.", "A density-of-states mass is that of one band with both spins which would hold as many carriers.", "The moments are held in their order, which a real crystal may have lost at 300 K. Another order, even of nearly the same energy, can halve or double a heavy mass.", "Values are capped at 50 mₑ. A heavier mass is only rough, and the interpolation's noise can make it far too light.", "These masses can depend strongly on the U, and with the same U two codes differed by a quarter in one of our tests. Real carriers in such a crystal may hop as small polarons, which are left out.", "Coordinates of k are in the reciprocal axes of the conventional cell.", "The remaining notes are on the crystal's structure and ground state.", "In our tests on five chlorides and bromides, the gap in r²SCAN with a U was up to 1.5 eV too narrow. We have tested no fluoride, whose gap may be several eV too narrow.", "r²SCAN+U can choose the wrong magnetic order, or give one to a crystal that really has none.", "With a U, an order of the d orbitals can distort a crystal far more than it really does."], "caution": "Some of these results are doubtful; see the notes after them.", "values": {"electron_mass_mₑ": 9.3, "electron_masses_by_direction_mₑ": {"along a": 7.2, "along b": 8.2, "along c": 16}, "electron_density_of_states_mass_mₑ": 4.7, "effective_density_of_conduction_states_at_300_K_per_cm3": 2.6e+20, "conduction_bottom_at": "zone-boundary point k = (0, 1, 0)", "distance_to_the_next_conduction_band_of_its_spin_eV": 1.72, "distance_to_the_conduction_bottom_of_the_other_spin_eV": 1.75, "hole_mass_mₑ": 10, "hole_masses_by_direction_mₑ": {"along b": 6.3, "along a": 8.6, "along c": "over 50"}, "hole_density_of_states_mass_mₑ": 6.5, "effective_density_of_valence_states_at_300_K_per_cm3": 4.2e+20, "valence_top_at": "zone-boundary point k = (0, 0, 1)", "distance_to_the_next_valence_band_of_its_spin_eV": 1.33, "distance_to_the_valence_top_of_the_other_spin_eV": 1.76}, "structure": {"cell": {"a": 8.338, "b": 8.458, "c": 8.351}, "sites": [["Rb", "8b", 0.25, 0.25, 0], ["Na", "4a", 0, 0, 0.2502], ["Cr", "4a", 0, 0, 0.737], ["O", "4a", 0, 0, 0.536], ["F", "4a", 0, 0, 0.9769], ["F", "8c", 0, 0.2274, 0.7499], ["F", "8d", 0.2257, 0, 0.7595]], "relaxed_in": "r²SCAN+U (U = 1 eV on Cr)", "starting_structure": "a calculated one from the Alexandria database"}, "ground_state": {"method": "r²SCAN+U", "program": "dft", "energy_above_hull_meV_per_atom": 74, "magnetic_order": "ferromagnetic", "kind_of_order_is_decided_in_this_method": false}, "notes_on_the_results": {"notes": ["Holes, whose edge lies at the zone-boundary point k = (0, 0, 1): 6.29 mₑ along b, 8.61 along a and 67 along c, with a harmonic mean of 10.3. Their density-of-states mass, that of one band with both spins which would hold as many carriers as all their valleys do, is 6.51 mₑ. At the edge's own wavevector, the next band of its spin lies 1.58 eV lower. Among the states within 0.1 eV of the edge, that vertical distance falls to about 1.33 eV. The other spin's edge lies about 1.76 eV lower.", "The gap of these bands, 0.72 eV, is well under HSE06's, 2.49, but HSE06 can overstate the gaps of such compounds, so either may be the nearer.", "The remaining notes are on the crystal's structure and ground state.", "The crystal's structure is within 0.1 Å of space group I4mm.", "The crystal's relaxation began in space group I4mm with 10 atoms in the primitive cell, and didn't keep that symmetry.", "The magnetic order is undecided, since the lowest states are too close to rank with confidence."], "on_the_method": {"known_error": "We have no test on magnets or on bands as narrow as its electrons' and holes', whose masses depend strongly on the functional and the U, and whose real carriers often hop as small polarons."}}, "run_times": {"this_property": ["r²SCAN+U single point with band energies, 4 runs (10 atoms, 245 k-points, spin-polarised): from 16 s (bands at 165 k-points) to 75 s (bands at 320 k-points) on 16 vCPUs, summing to 3.0 min.", "BoltzTraP2, band interpolation and Boltzmann transport (10 atoms, 2 bands, 189 irreducible k-points): 3 s on 4 vCPUs (Intel Xeon).", "Together these used 48 vCPU-minutes."]}}